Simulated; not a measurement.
{"series": "Ions by the loss of O from HfOClₙ, in the gas", "what_changes": "the number of Cl ligands, n", "about": "These values are gathered from the members' own records, and the series may have further members that aren't given here. A pair of members is compared in the methods that have both. The methods disagree on it if two put it in opposite orders, each by more than any stated margin, and it's otherwise too close to tell if one is within that margin. Signs are counted likewise. A percentage is null where the mean size is within the margin. Agreement between methods doesn't show that they're right.", "quantities": [{"quantity": "the threshold at 0 K of dissociative attachment, with the electron on what is lost, in eV", "methods_and_checks": ["A threshold is the least energy that an electron has to bring for the parts at rest, with no barrier or resonance calculated, and a negative one means that the step gives out energy. Single points in PySCF, in a triple-zeta basis with diffuse functions (quadruple zeta for CCSD(T)), on ωB97X-D3(BJ) structures, with a shared spin–orbit shift and, unless the value is vertical, zero-point energy. A member may never have been made. Each ion has the lowest form that any start reached. Other isomers weren't searched for, and may lie lower. Thresholds of attachment aren't checked against measurements."], "members": [{"member": "e⁻ + HfO → Hf + O⁻", "note": "The spin–orbit shift, which is only rough for a transition metal's ions, is 0.16 eV for this value. One determinant may give only part of the spin–orbit lowering of the free Hf, so thresholds that produce it may be too high.", "ωB97M-V": 6.73, "PBE0-D3(BJ)": 6.79, "r²SCAN-D4": 6.74, "B2GP-PLYP-D3(BJ)": 7.11, "CCSD(T)": 7.05}, {"member": "e⁻ + HfOCl → HfCl + O⁻", "note": "In the reference determinant of B2GP-PLYP-D3(BJ), HfCl is a mixture of spins (⟨S²⟩ is 0.90, against 0.75 for a pure doublet), which makes B2GP-PLYP-D3(BJ) less sure.", "ωB97M-V": 5.83, "PBE0-D3(BJ)": 6.17, "r²SCAN-D4": 6.4, "B2GP-PLYP-D3(BJ)": 6.29, "CCSD(T)": 6.06}, {"member": "e⁻ + HfOCl2 → HfCl2 + O⁻", "note": "In the reference determinant of CCSD(T), HfCl2 is a mixture of spins (⟨S²⟩ is 0.51, against 0.00 for a pure singlet), which makes CCSD(T) and B2GP-PLYP-D3(BJ) less sure.", "ωB97M-V": 5.61, "PBE0-D3(BJ)": 5.79, "r²SCAN-D4": 5.96, "B2GP-PLYP-D3(BJ)": 5.98, "CCSD(T)": 5.85}], "agreement": {"margin": 0.05, "all methods": {"on_each_member's_sign": {"agree": 3, "disagree": 0}, "on_each_pair's_order": {"agree": 3, "disagree": 0}}, "PBE0-D3(BJ) against ωB97M-V": {"on_each_member's_sign": {"agree": 3, "disagree": 0}, "on_each_pair's_order": {"agree": 3, "disagree": 0}, "mean_difference": 0.193, "mean_absolute_difference_as_percent_of_the_mean_size": 3.2, "mean_absolute_difference_in_changes_between_members_as_percent_of_their_mean_size": 25.0}, "r²SCAN-D4 against ωB97M-V": {"on_each_member's_sign": {"agree": 3, "disagree": 0}, "on_each_pair's_order": {"agree": 3, "disagree": 0}, "mean_difference": 0.31, "mean_absolute_difference_as_percent_of_the_mean_size": 5.1, "mean_absolute_difference_in_changes_between_members_as_percent_of_their_mean_size": 50.0}, "B2GP-PLYP-D3(BJ) against ωB97M-V": {"on_each_member's_sign": {"agree": 3, "disagree": 0}, "on_each_pair's_order": {"agree": 3, "disagree": 0}, "mean_difference": 0.403, "mean_absolute_difference_as_percent_of_the_mean_size": 6.7, "mean_absolute_difference_in_changes_between_members_as_percent_of_their_mean_size": 8.0}, "CCSD(T) against ωB97M-V": {"on_each_member's_sign": {"agree": 3, "disagree": 0}, "on_each_pair's_order": {"agree": 3, "disagree": 0}, "mean_difference": 0.263, "mean_absolute_difference_as_percent_of_the_mean_size": 4.3, "mean_absolute_difference_in_changes_between_members_as_percent_of_their_mean_size": 8.0}}}, {"quantity": "the threshold at 0 K of dissociative ionisation, in eV", "methods_and_checks": ["A threshold is the least energy that an electron has to bring for the parts at rest, with no barrier or resonance calculated, and a negative one means that the step gives out energy. Single points in PySCF, in a triple-zeta basis with diffuse functions (quadruple zeta for CCSD(T)), on ωB97X-D3(BJ) structures, with a shared spin–orbit shift and, unless the value is vertical, zero-point energy. A member may never have been made. Each ion has the lowest form that any start reached. Other isomers weren't searched for, and may lie lower. The check that follows covers only the members that are marked as within it. On 16 measured thresholds of dissociative ionisation (of halomethanes, three hydrides and three carbonyls), ωB97M-V is off by a mean of 0.25 eV (2.1%), which passes the limit of 3% that was set beforehand, as do its trends."], "members": [{"member": "e⁻ + HfO → Hf⁺ + O + 2 e⁻", "note": "The spin–orbit shift, which is only rough for a transition metal's ions, is 0.34 eV for this value. In ωB97M-V, Hf⁺ is a mixture of spins (⟨S²⟩ is 0.91, against 0.75 for a pure doublet), and no energy is corrected for that. Its own record has more doubts.", "ωB97M-V": 14.66, "PBE0-D3(BJ)": 14.73, "r²SCAN-D4": 14.78, "B2GP-PLYP-D3(BJ)": 14.98, "CCSD(T)": 14.87}, {"member": "e⁻ + HfOCl → HfCl⁺ + O + 2 e⁻", "note": "In ωB97M-V, HfCl⁺ is a mixture of spins (⟨S²⟩ is 0.39, against 0.00 for a pure singlet), and no energy is corrected for that.", "ωB97M-V": 14.29, "PBE0-D3(BJ)": 14.45, "r²SCAN-D4": 14.72, "B2GP-PLYP-D3(BJ)": 14.63, "CCSD(T)": 14.52}, {"member": "e⁻ + HfOCl2 → HfCl2⁺ + O + 2 e⁻", "ωB97M-V": 14.74, "PBE0-D3(BJ)": 14.56, "r²SCAN-D4": 14.8, "B2GP-PLYP-D3(BJ)": 14.82, "CCSD(T)": 14.86}], "agreement": {"margin": 0.05, "all methods": {"on_each_member's_sign": {"agree": 3, "disagree": 0}, "on_each_pair's_order": {"agree": 2, "disagree": 1}}, "PBE0-D3(BJ) against ωB97M-V": {"on_each_member's_sign": {"agree": 3, "disagree": 0}, "on_each_pair's_order": {"agree": 2, "disagree": 1}, "mean_difference": 0.0167, "mean_absolute_difference_as_percent_of_the_mean_size": 0.9, "mean_absolute_difference_in_changes_between_members_as_percent_of_their_mean_size": 75.6}, "r²SCAN-D4 against ωB97M-V": {"on_each_member's_sign": {"agree": 3, "disagree": 0}, "on_each_pair's_order": {"agree": 2, "disagree": 0, "too_close_to_tell": 1}, "mean_difference": 0.203, "mean_absolute_difference_as_percent_of_the_mean_size": 1.4, "mean_absolute_difference_in_changes_between_members_as_percent_of_their_mean_size": 82.2}, "B2GP-PLYP-D3(BJ) against ωB97M-V": {"on_each_member's_sign": {"agree": 3, "disagree": 0}, "on_each_pair's_order": {"agree": 2, "disagree": 1}, "mean_difference": 0.247, "mean_absolute_difference_as_percent_of_the_mean_size": 1.7, "mean_absolute_difference_in_changes_between_members_as_percent_of_their_mean_size": 57.8}, "CCSD(T) against ωB97M-V": {"on_each_member's_sign": {"agree": 3, "disagree": 0}, "on_each_pair's_order": {"agree": 2, "disagree": 0, "too_close_to_tell": 1}, "mean_difference": 0.187, "mean_absolute_difference_as_percent_of_the_mean_size": 1.3, "mean_absolute_difference_in_changes_between_members_as_percent_of_their_mean_size": 24.4}}}, {"quantity": "the threshold at 0 K of dissociative attachment, with the electron on what remains, in eV", "methods_and_checks": ["A threshold is the least energy that an electron has to bring for the parts at rest, with no barrier or resonance calculated, and a negative one means that the step gives out energy. Single points in PySCF, in a triple-zeta basis with diffuse functions (quadruple zeta for CCSD(T)), on ωB97X-D3(BJ) structures, with a shared spin–orbit shift and, unless the value is vertical, zero-point energy. A member may never have been made. Each ion has the lowest form that any start reached. Other isomers weren't searched for, and may lie lower. Thresholds of attachment aren't checked against measurements."], "members": [{"member": "e⁻ + HfOCl → HfCl⁻ + O", "ωB97M-V": 6.97, "PBE0-D3(BJ)": 7.03, "r²SCAN-D4": 7.29, "B2GP-PLYP-D3(BJ)": 7.3, "CCSD(T)": 7.07}, {"member": "e⁻ + HfOCl2 → HfCl2⁻ + O", "ωB97M-V": 5.83, "PBE0-D3(BJ)": 5.88, "r²SCAN-D4": 6.21, "B2GP-PLYP-D3(BJ)": 6.0, "CCSD(T)": 5.9}], "agreement": {"margin": 0.05, "all methods": {"on_each_member's_sign": {"agree": 2, "disagree": 0}, "on_each_pair's_order": {"agree": 1, "disagree": 0}}, "PBE0-D3(BJ) against ωB97M-V": {"on_each_member's_sign": {"agree": 2, "disagree": 0}, "on_each_pair's_order": {"agree": 1, "disagree": 0}, "mean_difference": 0.055, "mean_absolute_difference_as_percent_of_the_mean_size": 0.9, "mean_absolute_difference_in_changes_between_members_as_percent_of_their_mean_size": 0.9}, "r²SCAN-D4 against ωB97M-V": {"on_each_member's_sign": {"agree": 2, "disagree": 0}, "on_each_pair's_order": {"agree": 1, "disagree": 0}, "mean_difference": 0.35, "mean_absolute_difference_as_percent_of_the_mean_size": 5.5, "mean_absolute_difference_in_changes_between_members_as_percent_of_their_mean_size": 5.3}, "B2GP-PLYP-D3(BJ) against ωB97M-V": {"on_each_member's_sign": {"agree": 2, "disagree": 0}, "on_each_pair's_order": {"agree": 1, "disagree": 0}, "mean_difference": 0.25, "mean_absolute_difference_as_percent_of_the_mean_size": 3.9, "mean_absolute_difference_in_changes_between_members_as_percent_of_their_mean_size": 14.0}, "CCSD(T) against ωB97M-V": {"on_each_member's_sign": {"agree": 2, "disagree": 0}, "on_each_pair's_order": {"agree": 1, "disagree": 0}, "mean_difference": 0.085, "mean_absolute_difference_as_percent_of_the_mean_size": 1.3, "mean_absolute_difference_in_changes_between_members_as_percent_of_their_mean_size": 2.6}}}]}